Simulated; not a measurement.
{"formula": "Mo2(PO4)3", "space_group": "P1", "property": "orbital make-up of the electronic states", "method": {"name": "r²SCAN+U (U = 2.7 eV on Mo), with Löwdin's projections of the states", "program": "our DFT code", "known_error": "In our tests on eleven compounds of Cr to Ni, VASP's U, which acts on other orbitals than our DFT code's, gave the d states 1 to 9 points more of the valence edge, in one made the lowest empty state another band's, and moved the d states' centre up by up to 0.4 eV and the anion's p down by up to 0.6 in the five where those were compared, while another choice of orbitals often changes a share by 10 to 60% of itself."}, "notes": ["Our DFT code projects the states on free atoms' orbitals, made orthogonal by Löwdin's method, and our own script averages over energy, so counts and shares are approximate.", "A shell's centre is the mean energy of the middle 80% of its filled states, over all its element's atoms, and its marks are the means around their 10% and 90% points. Its count includes its share of the bonds, so a formally empty shell has one too.", "What a shell has below the lowest energy that is counted, as in the 2s bands of N, O and F, is left out, so its count can be short.", "Energies are from the valence-band top, and states are counted down to −12 eV. A shell may have gaps between its marks, so its centre is a mean and needn't be a level. Weight in a distant band can pull a mark far out, and the centre too.", "The U lowers the filled states of the shell that it acts on and raises the empty ones, so these figures depend on its size.", "The shares of the highest filled and the lowest empty state are means over any states that are degenerate with them. Those within 0.3 eV can differ, since a flatter band nearby can outweigh that state.", "The rest of the states lies in shells that aren't named, such as most elements' outer s, or in no orbital, as between the atoms. Most metals' empty p shells aren't projected on, so their neighbours' counts and shares take in part of that weight.", "The remaining notes are on the crystal's structure and ground state.", "The gap in r²SCAN+U may be too narrow, but a U on Mo or W can also open a gap in a crystal that is really a metal.", "r²SCAN+U can choose the wrong magnetic order, or give one to a crystal that really has none."], "caution": "The crystal's structure or ground state is in some doubt; see the notes after the results.", "structure": {"cell": {"a": 8.566, "b": 8.608, "c": 8.887, "alpha": 61.16, "beta": 61.39, "gamma": 60.29}, "sites": [["Mo", "1a", 0, 0, 0], ["Mo", "1a", 0.2108, 0.2272, 0.3598], ["Mo", "1a", 0.4933, 0.5018, 0.511], ["Mo", "1a", 0.7141, 0.7217, 0.8646], ["P", "1a", 0.1071, 0.8238, 0.6909], ["P", "1a", 0.3167, 0.6134, 0.1857], ["P", "1a", 0.3946, 0.1084, 0.6813], ["P", "1a", 0.5965, 0.9047, 0.1779], ["P", "1a", 0.8246, 0.3932, 0.6821], ["P", "1a", 0.8816, 0.333, 0.1868], ["O", "1a", 0.0658, 0.2671, 0.2317], ["O", "1a", 0.1008, 0.8249, 0.8664], ["O", "1a", 0.1491, 0.8011, 0.1641], ["O", "1a", 0.1544, 0.9913, 0.5298], ["O", "1a", 0.2117, 0.0809, 0.842], ["O", "1a", 0.259, 0.6379, 0.6645], ["O", "1a", 0.2749, 0.4555, 0.1928], ["O", "1a", 0.3429, 0.5609, 0.3638], ["O", "1a", 0.3491, 0.1741, 0.5051], ["O", "1a", 0.4264, 0.2622, 0.6858], ["O", "1a", 0.4442, 0.0918, 0.2044], ["O", "1a", 0.495, 0.6312, 0.0267], ["O", "1a", 0.5551, 0.9222, 0.6917], ["O", "1a", 0.5727, 0.7371, 0.3433], ["O", "1a", 0.6014, 0.8957, 0.0085], ["O", "1a", 0.6373, 0.445, 0.6613], ["O", "1a", 0.7177, 0.3412, 0.3623], ["O", "1a", 0.7875, 0.922, 0.1405], ["O", "1a", 0.82, 0.5372, 0.7383], ["O", "1a", 0.8631, 0.1971, 0.8248], ["O", "1a", 0.8708, 0.5209, 0.0385], ["O", "1a", 0.9035, 0.1796, 0.1309], ["O", "1a", 0.9164, 0.8332, 0.7071], ["O", "1a", 0.9839, 0.3867, 0.5011]], "relaxed_in": "r²SCAN+U (U = 2.7 eV on Mo)", "starting_structure": "a calculated one from the Materials Project"}, "values": {"filled_shells": {"Mo 4d": {"electrons_per_atom": 3.6, "centre_eV": -4.72, "lower_mark_eV": -8.9, "upper_mark_eV": -0.4}, "P 3p": {"electrons_per_atom": 1.0, "centre_eV": -6.57, "lower_mark_eV": -8.3, "upper_mark_eV": -3.4}, "O 2p": {"electrons_per_atom": 5.0, "centre_eV": -4.37, "lower_mark_eV": -8.2, "upper_mark_eV": -1.9}}, "shares_within_0.3_eV_of_the_valence_band_top_percent": {"Mo 4d": 48, "O 2p": 47, "P 3p": 2, "the rest": 4}, "shares_within_0.3_eV_of_the_conduction_band_bottom_percent": {"Mo 4d": 64, "O 2p": 29, "P 3p": 3, "the rest": 5}, "shares_of_the_highest_filled_state_percent": {"O 2p": 49, "Mo 4d": 47, "P 3p": 1, "the rest": 3}, "shares_of_the_lowest_empty_state_percent": {"Mo 4d": 64, "O 2p": 27, "P 3p": 3, "the rest": 5}, "other_spins_edge_below_the_valence_band_top_eV": 0.44, "other_spins_edge_above_the_conduction_band_bottom_eV": 0.08, "top_and_bottom_have_opposite_spins": false}, "ground_state": {"method": "r²SCAN+U", "program": "our DFT code", "energy_above_hull_meV_per_atom": 17, "magnetic_order": "ferrimagnetic", "kind_of_order_is_decided_in_this_method": false}, "notes_on_the_results": {"notes": ["The remaining notes are on the crystal's structure and ground state.", "The crystal's relaxation began in space group C2 with 34 atoms in the primitive cell, and didn't keep that symmetry.", "Another structure of this formula, one from the Materials Project in space group P2_1/c, lies 17 meV per atom below the crystal.", "The magnetic order is undecided, since the lowest states are too close to rank with confidence.", "The gap depends on the order: in r²SCAN+U and on the same k-points, another state, with opposed spins and no net moment, has a gap that is 0.07 eV wider.", "The electrons with a U may settle in several states, and this is the lowest that a search found in this cell."]}, "run_times": {"this_property": ["Our DFT code, r²SCAN+U single point with density of states (34 atoms, 4×4×4 k-mesh, 8×8×8 k-mesh for the density of states, spin-polarised): 11 min on 16 vCPUs (AMD EPYC)."]}}